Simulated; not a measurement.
{"formula": "LiTi3S6", "space_group": "P-3m1", "property": "orbital make-up of the electronic states", "method": {"name": "r²SCAN+rVV10, with Löwdin's projections of the states", "program": "our DFT code", "known_error": "In our tests on 61 crystals, our DFT code and VASP agreed within 0.05 eV on a centre and 1 point on a share nine times in ten, but another choice of orbitals often changes a share by 10 to 60% of itself, and typically moves a centre by 0.1 eV, or by 0.3 for an early metal's d and 0.7 for a metal's p."}, "notes": ["Our DFT code projects the states on free atoms' orbitals, made orthogonal by Löwdin's method, and our own script averages over energy, so counts and shares are approximate.", "A shell's centre is the mean energy of the middle 80% of its filled states, over all its element's atoms, and its marks are the means around their 10% and 90% points. Its count includes its share of the bonds, so a formally empty shell has one too.", "Energies are from the Fermi level, and states are counted down to −17 eV. A shell may have gaps between its marks, so its centre is a mean and needn't be a level. Weight in a distant band can pull a mark far out, and the centre too.", "Densities of states are of both spins, and are converged to about 5%, except beside narrow peaks and in dips. Those at the Fermi level are averaged over about 0.1 eV, so beside a steep edge they take in its tail.", "The rest of the states lies in shells that aren't named, such as most elements' outer s, or in no orbital, as between the atoms. Most metals' empty p shells aren't projected on, so their neighbours' counts and shares take in part of that weight."], "caution": "The crystal's structure or ground state is in some doubt; see the notes after the results.", "values": {"filled_shells": {"Ti 3d": {"electrons_per_atom": 2.7, "centre_eV": -3.63, "lower_mark_eV": null, "upper_mark_eV": -1.0}, "S 3p": {"electrons_per_atom": 4.6, "centre_eV": -3.69, "lower_mark_eV": -5.5, "upper_mark_eV": -1.9}}, "states_at_the_fermi_level_per_eV_per_atom": 0.36, "mean_states_per_eV_per_atom_in_ranges_from_the_fermi_level": {"−1.5 to 0 eV": 0.15, "−0.3 to 0 eV": 0.29, "0 to 0.3 eV": 0.65, "0 to 1.5 eV": 0.89}, "shares_at_the_fermi_level_percent": {"Ti 3d": 78, "S 3p": 16, "the rest": 5}, "states_at_the_fermi_level_per_eV_per_atom_of_its_element": {"Ti 3d": 0.95, "S 3p": 0.1}}, "structure": {"cell": {"a": 3.414, "c": 17.627}, "sites": [["Li", "1a", 0, 0, 0], ["Ti", "1b", 0, 0, 0.5], ["Ti", "2c", 0, 0, 0.1774], ["S", "2d", "1/3", "2/3", 0.092], ["S", "2d", "1/3", "2/3", 0.4203], ["S", "2d", "1/3", "2/3", 0.7446]], "relaxed_in": "r²SCAN+rVV10", "starting_structure": "a calculated one from the Materials Project"}, "ground_state": {"method": "r²SCAN+rVV10", "program": "our DFT code", "energy_above_hull_meV_per_atom": 18, "magnetic_order": "none"}, "notes_on_the_results": {"notes": ["Part of Ti 3d lies far down, among the s bands, which pull its lower mark down to −8.4 eV, so that isn't given as a value.", "Within 1.5 eV of the Fermi level the density of states, per eV and atom and averaged over about 0.1 eV, is highest (1.71) at +1.45 eV. Within 1.5 eV of the Fermi level it is lowest (0.023) at −0.55 eV.", "The remaining notes are on the crystal's structure and ground state.", "The crystal's relaxation moved far from the starting structure.", "The crystal lies 18 meV per atom above another structure of this formula, one built by analogy with a form of Ti₃RuS₆, in space group R-3."]}, "run_times": {"this_property": ["Our DFT code, r²SCAN+rVV10 single point with density of states (10 atoms, 432 k-points, 1,936-point k-mesh for the density of states): 14 s on 16 vCPUs (AMD EPYC)."]}}